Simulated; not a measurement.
{"formula": "MnPd", "space_group": "P4/mmm", "property": "relaxed structure and ground state", "method": {"name": "PBE+D3", "program": "dft", "in_general": "The crystal is relaxed with density functional theory in a plane-wave PAW code, using PBE+D3, with spin. That is PBE, a GGA functional, with the D3(BJ) correction for dispersion forces. DFT starts from a learned potential's guess (PET-MAD or PET-OMat) where that lies near the starting structure, and from the starting structure too where the guess goes far. A few collinear magnetic orders are tried wherever a moment survives, and the relaxation keeps the starting symmetry unless such an order lowers it. All this is at 0 K, for perfectly ordered crystals, without zero-point energy, spin–orbit coupling or a Hubbard U."}, "values": {"volume_Å3_per_atom": 14.08, "density_g_per_cm3": 9.51, "formation_energy_eV_per_atom": -0.267, "band_gap_eV": 0.0, "magnetic_order": "antiferromagnetic", "net_spin_moment_μB_per_formula_unit": 0.0, "largest_atomic_spin_moment_μB": 3.7}, "structure": {"cell": {"a": 2.768, "c": 3.675}, "sites": [["Mn", "1a", 0, 0, 0], ["Pd", "1d", 0.5, 0.5, 0.5]], "relaxed_in": "PBE+D3", "starting_structure": "a calculated one from the Materials Project", "before_relaxation": {"space_group": "Pm-3m", "cell": {"a": 3.11}, "sites": [["Mn", "1a", 0, 0, 0], ["Pd", "1b", 0.5, 0.5, 0.5]]}}, "measured": ["Measured at an unlisted temperature: a = 2.877 Å and c = 3.585 Å (Philosophical Magazine, Serie 8 16, 1063, 1967; COD 1522067). The relaxed volume is 5.1% smaller."], "notes_on_the_results": {"notes": ["Relaxed MnPd: space group P4/mmm, 2 atoms in the primitive cell, 14.08 Å³ per atom, 9.51 g/cm³", "The crystal began in space group Pm-3m with 2 atoms in the primitive cell, and lost some of that symmetry.", "Neighbours: Mn has 8 Pd at 2.68 Å and 4 Mn at 2.77 Å [cuboctahedron]. Pd has 8 Mn at 2.68 Å and 4 Pd at 2.77 Å [cuboctahedron].", "Formation energy: −0.267 eV per atom, from antiferromagnetic γ-Mn (space group I4/mmm, not its usual form) and fcc Pd (space group Fm-3m).", "Magnetism: antiferromagnetic, with no net moment. Spins are opposed in all of the Mn–Mn pairs at 2.77 Å and in none at 3.68 Å. The spins form alternating (110) layers, 2.0 Å apart. The moments within atomic spheres, whose radii are about 0.4 of each atom's shortest bond and so grow with it, are Mn ±3.70 μB.", "This is the lowest state found from eight collinear starts. On the structure relaxed from parallel spins, rougher runs with fewer k-points give the states these energies in meV per Mn, by the share of Mn–Mn pairs that are opposed: all at 3.09 Å and none at 4.36 Å, −77; 2/3 at 3.09 Å and half at 4.36 Å, −53; this order (2/3 at 3.09 Å and 2/3 at 4.36 Å), −52; 1/3 at 3.09 Å and 2/3 at 4.36 Å, −39; parallel, 0. With each relaxed and with the full k-points, this state lies 307 meV per Mn below parallel spins. The order that is lowest in the list was relaxed too, and ended clearly higher. The list leaves out further states, from −38 up.", "This order ends lower than in the list, after a relaxation that strains the crystal by up to 17.5%.", "Band gap (PBE+D3): none, so it is a metal. Its electrons could fill whole bands, but these overlap the next by at least 1.63 eV. The density of states at the Fermi level, averaged over about 0.1 eV, is 0.17 per eV per atom."]}, "run_times": {"this_calculation": ["PBE+D3 single point, 10 runs (spin-polarised): from 1 s (2 atoms, 2,048 k-points, light settings) to 14 s (8 atoms, 512 k-points, light settings) on 4 vCPUs, summing to 55 s.", "PBE+D3 relaxation, 5 runs (spin-polarised): from 6 s (4 atoms, 9×9×9 k-mesh, 4 steps) to 42 s (4 atoms, 648 k-points, 11 steps) on 4 vCPUs, summing to 73 s.", "PBE+D3 relaxation (4 atoms, 3,718 k-points, spin-polarised, 5 steps): 17 s on 16 vCPUs (AMD EPYC).", "PBE+D3 single point with band energies (4 atoms, 3,718 k-points, bands at 333 k-points, spin-polarised): 36 s on 4 vCPUs (Intel Xeon).", "s-dftd3, D3 dispersion energies at several volumes (4 atoms): 1 s on 4 vCPUs (AMD EPYC).", "Together these used 16 vCPU-minutes."]}}